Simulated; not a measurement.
{"formula": "Ba(N3)2", "space_group": "P2_1/m", "property": "surface energy and band edges", "of": {"face": "(0 1 1)", "termination": "4 N, with N at 0.57 Å beneath it as cut"}, "method": {"name": "r²SCAN on a slab, with HSE06 for the band edges that are marked so", "program": "dft", "known_error": "In our tests on ten faces, ionisation energies were on average 0.4 eV off in HSE06 and 0.8 in r²SCAN, and up to 1.1 and 1.7 too low (MgO), and seven faces' affinities 0.3 and 0.4 eV off on average, and up to 0.9 and 1.2; the surface energy is untested."}, "notes": ["The band edges are the crystal's own, and leave out the face's states in the gap.", "The cut breaks 10.5 Ba–N (2.89 to 2.91 Å) bonds per nm², for the two new faces together.", "The slab is bare and stoichiometric. A learned potential (PET-OMat) chose its cut and starting positions, from which r²SCAN relaxed it, with its middle held. A reconstruction may have been missed.", "The remaining notes are on the crystal's structure and ground state.", "r²SCAN makes azides too stable beside N₂. So an azide can seem stable though the real one would release energy by giving off N₂.", "The gap in r²SCAN is typically 20 to 30% too narrow, by our tests."], "values": {"surface_energy_J_per_m2": 0.27, "ionisation_energy_eV": 6.31, "electron_affinity_eV": 2.05, "ionisation_energy_hse06_eV": 6.84, "electron_affinity_hse06_eV": 1.74, "gap_at_face_eV": 3.88, "filled_surface_states_above_valence_top_eV": 0.38, "tensile_surface_stress_averaged_over_directions_N_per_m": 0.3, "outer_atoms_move_out_from_slab_middle_A": {"N": {"least": -0.53, "greatest": -0.06}}}, "structure": {"cell": {"a": 5.451, "b": 4.389, "c": 9.632, "beta": 99.26}, "sites": [["Ba", "2e", 0.1723, 0.25, 0.2174], ["N", "2e", 0.1384, 0.25, 0.9033], ["N", "2e", 0.3506, 0.25, 0.8923], ["N", "2e", 0.5613, 0.25, 0.8838], ["N", "2e", 0.709, 0.25, 0.3342], ["N", "2e", 0.7423, 0.25, 0.4576], ["N", "2e", 0.7752, 0.25, 0.5813]], "relaxed_in": "r²SCAN", "starting_structure": "a measured one from the Crystallography Open Database", "slab": {"atoms": 70, "thickness_A": 19.9, "surface_cell": {"a": 5.45, "b": 10.59, "gamma": 98.4}}}, "ground_state": {"method": "r²SCAN", "program": "dft", "energy_above_hull_meV_per_atom": 65, "magnetic_order": "none"}, "run_times": {"this_property": ["The learned potential PET-OMat, first guess at the structure, which DFT may not use (14 atoms): 13 s on 4 vCPUs (AMD EPYC).", "The learned potential PET-OMat, screening and relaxations of candidate slabs, 3 runs (at most 128 atoms): from 2.2 min (1 face) to 9.7 min (13 faces) on 16 vCPUs (AMD EPYC), summing to 14 min.", "r²SCAN relaxation in a fixed cell, 6 runs (cell with vacuum): from 15 s (28 atoms, 12 k-points, 9 steps) to 50 s (70 atoms, 6 k-points, 10 steps) on 16 vCPUs (AMD EPYC), summing to 3.3 min.", "r²SCAN single point, 6 runs: from 13 s (14 atoms, 60 k-points) to 31 s (42 atoms, 6 k-points, cell with vacuum) on 4 vCPUs (AMD EPYC), summing to 1.7 min.", "r²SCAN single point, 6 runs (cell with vacuum): from 13 s (42 atoms, 6 k-points) to 21 s (70 atoms, 8 k-points) on 16 vCPUs (AMD EPYC), summing to 1.8 min.", "r²SCAN single point with band energies, 3 runs (cell with vacuum): from 35 s (42 atoms, 20 k-points, bands at 33 k-points) to 1.8 min (70 atoms, 10 k-points, bands at 21 k-points) on 16 vCPUs (AMD EPYC), summing to 3.6 min.", "r²SCAN single point with band energies, 2 runs (14 atoms, bands at 1 k-point): 8 s (24 k-points) and 8 s (32 k-points) on 4 vCPUs (AMD EPYC).", "HSE06 single point with band energies (14 atoms, 24 k-points, bands at 1 k-point): 12 s on 16 vCPUs (AMD EPYC).", "HSE06 single point, 3 runs (cell with vacuum): from 2.0 min (28 atoms, 9 k-points) to 15 min (42 atoms, 6 k-points) on 16 vCPUs (AMD EPYC), summing to 31 min.", "Together these used 15 vCPU-hours.", "These runs were for 3 cuts of its faces together."]}}